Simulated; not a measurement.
{"formula": "BaRh", "space_group": "R-3m", "property": "electric field gradients and quadrupole couplings", "method": {"name": "r²SCAN+rVV10", "program": "dft", "known_error": "In our tests on 74 crystals, none a known magnet or with a U, 83 quadrupole couplings lay typically 10% from the measured ones, but small ones can be far off, and in four salts with nearly degenerate d orbitals Fe's Mössbauer splittings were mostly 1.6 to 3 times too large."}, "notes": ["The gradients are for atoms at rest. Vzz is the tensor's principal value of largest size. A coupling is the size of eQVzz/h, for the isotope's tabulated quadrupole moment Q (Stone, IAEA, INDC(NDS)-0833, 2021).", "The gradients are those of the magnetic state, whose order, uneven filling of the orbitals or slight distortion can give a site a gradient or an asymmetry that the structure's symmetry forbids. Where it makes a site's atoms differ, the largest is given. An NQR line leaves out the hyperfine field of that order, which would split it.", "The remaining notes are on the crystal's structure and ground state.", "r²SCAN+rVV10 can give a metal moments that are too large, or that the real one lacks, and can choose the wrong order."], "caution": "Some of these results are doubtful; see the notes after them.", "values": {"sites": {"Ba": {"Vzz_1e21_V_per_m2": -2.58, "asymmetry": 0.0, "Vzz_axis": "along c", "isotope": "137Ba", "quadrupole_coupling_size_MHz": 14.7, "highest_NQR_line_MHz": 7.37}, "Rh": {"Vzz_1e21_V_per_m2": 3.45, "asymmetry": 0.0}}}, "structure": {"cell": {"a": 4.386, "c": 25.394}, "sites": [["Ba", "6c", 0, 0, 0.0817], ["Rh", "6c", 0, 0, 0.3332]], "relaxed_in": "r²SCAN+rVV10", "starting_structure": "a calculated one from the Alexandria database"}, "ground_state": {"method": "r²SCAN+rVV10", "program": "dft", "energy_above_hull_meV_per_atom": 11, "magnetic_order": "ferromagnetic"}, "notes_on_the_results": {"notes": ["At Rh, a coarser mesh of k-points may change the gradient by up to a quarter, or by 0.04 × 10²¹ V/m² where it is small.", "The remaining notes are on the crystal's structure and ground state.", "The ground state leaves out spin–orbit coupling, which is strong on Rh, and can change or remove the moments, and with them the order and any gap."]}, "run_times": {"this_property": ["r²SCAN+rVV10 single point with electric field gradients, 2 runs (4 atoms, spin-polarised): 41 s (3,200 k-points) and 83 s (8,788 k-points) on 16 vCPUs (AMD EPYC)."]}}